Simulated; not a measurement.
{"material": "amorphous Sn₄₄Zn₃₀Si₁₄In₁₂ oxide", "nominal_atomic_percent": {"In": 4.55, "O": 62.12, "Si": 5.3, "Sn": 16.67, "Zn": 11.36}, "how_its_cells_were_made": "The learned potential PET-MAD-S 1.6 cooled 6 melts of about 99 atoms (starting temperature 3200 to 3700 K) at 70 to 81 K/ps, with its pressure corrected to DFT's, to 45% of their starting temperature, and then to 300 K in a few ps. VASP, in r²SCAN+rVV10 without spin, then relaxed each glass's atoms and volume at 0 K. Springs kept the hot anions from pairing. So fast a quench leaves more disorder than a real glass has, and the composition may really crystallise or unmix.", "cell": "Number 1 of 6. One cell's values scatter about the glass's.", "atoms_in_the_cell": {"In": 4, "O": 61, "Si": 5, "Sn": 17, "Zn": 11}, "structure": {"method": "A learned potential's quench, last relaxed in r²SCAN+rVV10 by our DFT code.", "cubic_cell_side_angstrom": 10.638, "positions_angstrom": {"In": [[6.24, 9.6, 0.35], [1.87, 2.33, 6.61], [6.6, 4.33, 7.78], [5.17, 2.62, 4.47]], "O": [[1.62, 5.82, 2.73], [0.51, 3.32, 7.94], [4.73, 0.34, 4.26], [3.26, 3.36, 3.75], [4.35, 10.06, 1.66], [4.9, 0.14, 9.64], [3.37, 4.23, 1.28], [4.41, 5.63, 3.61], [0.21, 8.92, 6.25], [7.12, 9.35, 3.83], [2.1, 10.39, 0.23], [7.87, 5.44, 9.09], [5.7, 5.45, 0.85], [9.52, 6.18, 6.62], [2.63, 9.48, 5.48], [3.17, 6.62, 10.61], [8.08, 8.34, 1.16], [4.88, 5.19, 8.84], [9.74, 5.46, 4.11], [1.65, 6.94, 5.26], [3.97, 5.38, 6.08], [6.53, 4.4, 5.61], [3.33, 7.9, 2.92], [1.05, 1.31, 5.03], [1.06, 3.19, 2.36], [2.71, 3.59, 9.28], [5.23, 8.12, 5.21], [8.83, 0.63, 6.35], [7.33, 0.67, 9.57], [1.84, 10.16, 2.81], [10.18, 0.04, 8.94], [5.62, 7.82, 1.84], [2.58, 0.58, 7.6], [1.72, 8.71, 8.9], [6.5, 3.34, 3.09], [5.76, 10.4, 6.82], [9.01, 5.65, 1.29], [7.98, 8.75, 7.37], [6.53, 6.59, 7.02], [3.96, 2.26, 6.12], [6.16, 8.17, 9.42], [5.58, 2.29, 0.39], [5.45, 2.68, 8.63], [9.2, 3.16, 5.48], [1.39, 4.11, 5.6], [8.32, 2.9, 0.19], [10.02, 7.63, 9.29], [9.79, 10.52, 0.88], [9.66, 0.32, 3.74], [3.96, 8.17, 7.76], [6.92, 1.87, 5.44], [3.09, 1.67, 1.71], [8.09, 2.85, 7.79], [0.47, 4.85, 10.2], [10.37, 8.47, 3.54], [7.16, 6.11, 3.65], [7.23, 0.31, 1.66], [0.42, 2.25, 10.32], [0.78, 7.83, 0.8], [9.18, 3.27, 2.78], [1.8, 6.24, 7.96]], "Si": [[2.83, 0.07, 1.66], [5.88, 1.44, 9.59], [1.06, 3.44, 9.47], [2.67, 3.1, 2.28], [8.25, 2.12, 6.37]], "Sn": [[8.02, 4.26, 4.13], [2.59, 5.29, 4.57], [7.26, 6.59, 1.68], [5.93, 8.52, 7.36], [3.94, 0.25, 6.14], [5.64, 6.17, 5.15], [0.73, 10.05, 4.55], [10.51, 4.82, 2.39], [1.24, 6.74, 9.8], [8.53, 7.0, 8.1], [9.22, 1.32, 10.13], [5.0, 9.13, 3.4], [2.06, 8.07, 6.9], [8.66, 9.76, 2.51], [0.33, 9.43, 10.31], [4.02, 6.37, 1.8], [4.59, 3.89, 10.34]], "Zn": [[10.39, 4.53, 6.53], [9.02, 4.56, 10.3], [3.22, 4.94, 7.76], [7.19, 2.26, 1.69], [4.57, 7.08, 9.38], [9.58, 9.87, 7.35], [1.42, 7.92, 2.64], [3.08, 10.3, 9.19], [7.19, 10.57, 5.29], [10.25, 7.13, 5.04], [10.37, 2.14, 3.85]]}}, "density": {"method": "The volume that VASP's r²SCAN+rVV10 gave after the learned potential's quench.", "known_error": "It was 4% from the measured density (root mean square) in 45 oxide glasses and dense films.", "g_per_cm3": 5.95}, "thermal_conductivity": {"method": "Calculated by the harmonic theory of Allen and Feldman, in r²SCAN+rVV10 without spin, by our plane-wave PAW DFT code. That relaxed the cell's atoms again at its volume, to 0.003 eV/Å, and found its force constants by perturbation theory, at 500 eV and Γ. They were interpolated to 4×4×4 wavevectors, with the long-ranged forces of the Born charges. A mode's diffusivity sums its couplings to the others by the heat flux, and we gave that sum's delta function a Gaussian's standard deviation of 1.1 meV, which is four spacings of the lower half of the modes. The modes have Bose–Einstein statistics, and the structure is frozen at every temperature. Anharmonicity, the long free paths of sound waves, any electrons' heat and a film's interfaces are left out.", "known_error": "It usually reads low, and it failed its check on films. For about 55 bulk oxide glasses at room temperature, it gave a median 0.8 of the measured value, and 0.65 to 1.1 for eight in ten. About a quarter of those were measured as diffusivities, which we multiplied by our own heat capacities. For 19 oxide and nitride films the median was 0.8 too, but that range was 0.5 to 1.6, and it predicted the changes between one laboratory's films no better than assuming none. In–Zn and In–Ga–Zn oxides read 0.45 to 0.75, and no oxide of Hf or Zr could be checked. Other temperatures are nearly unchecked, and the cold values can be much lower still, as Si₃N₄'s was at 100 K.", "at_300_k_w_per_m_k": 0.747, "along_x_y_and_z_at_300_k_w_per_m_k": [0.738, 0.782, 0.722], "by_temperature_w_per_m_k": {"100 K": 0.412, "150 K": 0.547, "200 K": 0.639, "250 K": 0.703, "300 K": 0.747, "400 K": 0.802, "500 K": 0.832, "600 K": 0.85}}, "dielectric_response": {"method": "Perturbation theory in r²SCAN+rVV10 by our DFT code, on a shifted 2×2×2 mesh, with the ions' part from the harmonic modes at Γ. One soft mode can dominate that part in a cell.", "known_error": "These weren't themselves checked against measurements. In 356 oxide cells both constants were a median 2% above those of a method in VASP, whose static constant erred by about 25% against measured oxides. That one was 1.6 to 1.8 times too high for five of nine films with much La or Zr, and only 0.4 to 0.6 of the four highest measured constants, those of Nb₂O₅, SrTa₂O₆, LaLuO₃ and a bismuth borate.", "electronic_dielectric_constant": 4.01, "static_dielectric_constant": 13.3, "mean_born_charges_e": {"In": 3.36, "O": -2.01, "Si": 3.39, "Sn": 4.01, "Zn": 2.19}}, "run_times": ["r²SCAN+rVV10 relaxation, perturbation theory with a field and Allen–Feldman sums in our DFT code (98 atoms): 533 s on 16 vCPUs (AMD EPYC)."]}